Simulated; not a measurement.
{"material": "amorphous Zn₅₂Al₂₅Ge₁₅In₈ oxide", "nominal_atomic_percent": {"Al": 10.8, "Ge": 6.48, "In": 3.46, "O": 56.8, "Zn": 22.46}, "how_its_cells_were_made": "The learned potential PET-MAD-S 1.6 cooled 6 melts of about 99 atoms (starting temperature 3100 to 3600 K) at 67 to 79 K/ps, with its pressure corrected to DFT's, to 45% of their starting temperature, and then to 300 K in a few ps. VASP, in r²SCAN+rVV10 without spin, then relaxed each glass's atoms and volume at 0 K. Springs kept the hot anions from pairing. So fast a quench leaves more disorder than a real glass has, and the composition may really crystallise or unmix.", "cell": "Number 5 of 6. One cell's values scatter about the glass's.", "atoms_in_the_cell": {"Al": 10, "Ge": 6, "In": 4, "O": 55, "Zn": 22}, "structure": {"method": "A learned potential's quench, last relaxed in r²SCAN+rVV10 by our DFT code.", "cubic_cell_side_angstrom": 10.539, "positions_angstrom": {"Al": [[10.27, 7.47, 5.65], [0.52, 4.85, 1.55], [0.89, 3.67, 9.19], [5.87, 4.98, 4.2], [9.48, 1.12, 2.29], [6.89, 0.83, 7.94], [8.29, 8.76, 7.79], [4.04, 8.33, 1.57], [1.33, 7.62, 0.68], [4.0, 0.7, 7.19]], "Ge": [[3.97, 3.77, 8.4], [6.54, 8.51, 0.22], [6.38, 7.7, 3.71], [7.34, 3.53, 8.77], [7.84, 2.71, 5.63], [9.47, 4.58, 7.19]], "In": [[6.18, 2.89, 2.39], [9.49, 8.32, 2.36], [6.09, 6.39, 8.02], [2.29, 7.97, 3.79]], "O": [[3.53, 1.21, 5.59], [4.56, 8.97, 0.02], [5.56, 10.51, 7.21], [5.58, 7.72, 2.12], [9.56, 1.02, 0.52], [6.13, 6.85, 10.08], [8.07, 7.23, 3.65], [2.66, 4.06, 9.53], [3.36, 9.66, 2.56], [3.65, 4.52, 6.86], [7.29, 4.15, 4.82], [3.31, 9.03, 5.3], [8.21, 2.41, 2.26], [7.23, 9.4, 9.3], [0.58, 1.27, 2.89], [6.89, 7.94, 7.03], [0.41, 5.01, 8.1], [2.99, 1.19, 0.61], [5.05, 3.54, 0.83], [10.15, 4.73, 3.03], [5.29, 1.11, 2.93], [4.64, 3.79, 4.01], [8.5, 0.15, 7.64], [1.81, 3.38, 4.74], [6.05, 9.28, 4.41], [5.49, 6.57, 4.73], [9.15, 3.14, 8.5], [9.23, 7.48, 8.68], [2.7, 7.24, 1.77], [6.57, 10.13, 1.16], [9.52, 3.15, 6.01], [0.24, 7.92, 4.01], [8.11, 7.86, 0.88], [8.87, 10.19, 3.12], [2.85, 10.16, 8.03], [7.77, 5.0, 7.63], [5.59, 4.4, 8.78], [0.41, 0.41, 5.97], [1.22, 7.64, 6.65], [0.15, 3.79, 0.23], [7.8, 4.5, 10.33], [9.22, 8.7, 6.22], [9.81, 5.76, 5.82], [2.37, 6.05, 4.62], [6.6, 5.04, 2.56], [6.94, 1.84, 9.46], [0.67, 9.1, 1.36], [0.02, 6.46, 0.93], [2.18, 4.45, 1.81], [4.25, 7.33, 7.53], [6.87, 2.5, 7.1], [4.04, 2.03, 8.33], [7.81, 1.18, 4.86], [1.04, 2.06, 8.52], [1.9, 7.64, 9.6]], "Zn": [[10.05, 1.36, 7.61], [4.73, 0.41, 1.11], [8.97, 2.96, 0.42], [1.08, 1.67, 4.71], [9.18, 10.32, 5.23], [1.69, 0.17, 1.76], [6.95, 0.1, 3.24], [8.41, 5.27, 3.32], [0.54, 7.08, 8.41], [0.59, 4.82, 4.7], [2.96, 4.61, 3.46], [8.77, 6.42, 10.25], [7.98, 0.31, 10.42], [1.73, 9.57, 6.46], [2.37, 1.03, 9.34], [3.56, 3.11, 5.53], [6.04, 5.21, 0.6], [4.19, 10.53, 4.19], [5.26, 8.71, 6.3], [2.94, 6.43, 6.43], [3.17, 3.2, 0.8], [3.51, 8.46, 8.93]]}}, "density": {"method": "The volume that VASP's r²SCAN+rVV10 gave after the learned potential's quench.", "known_error": "It was 4% from the measured density (root mean square) in 45 oxide glasses and dense films.", "g_per_cm3": 4.94}, "thermal_conductivity": {"method": "Calculated by the harmonic theory of Allen and Feldman, in r²SCAN+rVV10 without spin, by our plane-wave PAW DFT code. That relaxed the cell's atoms again at its volume, to 0.003 eV/Å, and found its force constants by perturbation theory, at 500 eV and Γ. They were interpolated to 4×4×4 wavevectors, with the long-ranged forces of the Born charges. A mode's diffusivity sums its couplings to the others by the heat flux, and we gave that sum's delta function a Gaussian's standard deviation of 1.2 meV, which is four spacings of the lower half of the modes. The modes have Bose–Einstein statistics, and the structure is frozen at every temperature. Anharmonicity, the long free paths of sound waves, any electrons' heat and a film's interfaces are left out.", "known_error": "It usually reads low, and it failed its check on films. For about 55 bulk oxide glasses at room temperature, it gave a median 0.8 of the measured value, and 0.65 to 1.1 for eight in ten. About a quarter of those were measured as diffusivities, which we multiplied by our own heat capacities. For 19 oxide and nitride films the median was 0.8 too, but that range was 0.5 to 1.6, and it predicted the changes between one laboratory's films no better than assuming none. In–Zn and In–Ga–Zn oxides read 0.45 to 0.75, and no oxide of Hf or Zr could be checked. Other temperatures are nearly unchecked, and the cold values can be much lower still, as Si₃N₄'s was at 100 K.", "at_300_k_w_per_m_k": 0.742, "along_x_y_and_z_at_300_k_w_per_m_k": [0.756, 0.758, 0.711], "by_temperature_w_per_m_k": {"100 K": 0.428, "150 K": 0.555, "200 K": 0.641, "250 K": 0.7, "300 K": 0.742, "400 K": 0.794, "500 K": 0.823, "600 K": 0.84}}, "dielectric_response": {"method": "Perturbation theory in r²SCAN+rVV10 by our DFT code, on a shifted 2×2×2 mesh, with the ions' part from the harmonic modes at Γ. One soft mode can dominate that part in a cell.", "known_error": "These weren't themselves checked against measurements. In 356 oxide cells both constants were a median 2% above those of a method in VASP, whose static constant erred by about 25% against measured oxides. That one was 1.6 to 1.8 times too high for five of nine films with much La or Zr, and only 0.4 to 0.6 of the four highest measured constants, those of Nb₂O₅, SrTa₂O₆, LaLuO₃ and a bismuth borate.", "electronic_dielectric_constant": 3.57, "static_dielectric_constant": 11.5, "mean_born_charges_e": {"Al": 2.68, "Ge": 3.52, "In": 3.14, "O": -1.94, "Zn": 2.11}}, "run_times": ["r²SCAN+rVV10 relaxation, perturbation theory with a field and Allen–Feldman sums in our DFT code (97 atoms): 472 s on 16 vCPUs (AMD EPYC)."]}